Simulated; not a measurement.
{"formula": "Sr7Ir4O15", "space_group": "P2_1", "property": "spontaneous polarisation and its reversal", "method": {"name": "r²SCAN, by the Berry phase along a path from a relaxed non-polar structure, at 0 K", "program": "The DFT code, with our own scripts for that structure, the path, the branch and the barrier", "known_error": "In our tests on 22 ferroelectric phases, the polarisation at 0 K was typically 28% from the one measured at finite temperature and usually too high, by half or more in all five with barriers under 5 meV per atom. At worst it was 6.6 times the measured one in SrBi₂Ta₂O₉ and 3.5 times in Sn₂P₂S₆, or 1.9 and 2.3 times other published values, which we took up only after seeing those misses. No measurement tests the barrier or the field."}, "notes": ["The polarisation is the change from the reference, a non-polar structure halfway to the reversed crystal, on the one branch that the Berry phase follows over 6 points of a path from there to the crystal, which are interpolated and not relaxed. It is the charge that this route carries, and one that moves other atoms, or turns whole molecules, can give another size or the opposite sign.", "The reference was relaxed with its symmetry held, and is given with its own axes, origin and order of sites.", "The reference is the top of the path. Another route could be easier.", "The ideal field comes from the path's steepest slope of the energy against the polarisation, with the whole crystal turning over at once. Real crystals switch at far lower fields, by moving the walls between domains, if they don't break down first.", "The search went on to far references, which take a large shear, or a shift of over 1.2 Å for some atom or 0.56 Å as a root mean square.", "Of three far references that were found, DFT was given only the one that a learned potential, PET-OMat, chose after relaxing each itself. No value here is the potential's.", "References were sought only in the crystal's primitive cell. An antipolar order that needs a larger cell wasn't tried, and could lie far lower, even below the crystal.", "The values leave out spin–orbit coupling."], "caution": "The crystal's structure or ground state is in some doubt; see the notes after the results.", "values": {"spontaneous_polarisation_μC_per_cm2": 1.2, "switching_barrier_upper_bound_meV_per_atom": 4.4, "polar_well_depth_upper_bound_meV_per_atom": 4.4, "ideal_switching_field_upper_bound_MV_per_cm": 65.7, "its_components_along_the_axes_μC_per_cm2": {"b": -1.2}, "quanta_between_branches_μC_per_cm2": {"b": 21.8}, "shifts_along_the_polarisation_Å": {"Sr1": 0.04, "Sr2": 0.02, "Sr3": 0.01, "Sr4": -0.05, "Sr5": 0.04, "Sr6": 0.02, "Sr7": -0.04, "Ir1": 0.0, "Ir2": 0.06, "Ir3": -0.03, "Ir4": 0.0, "O1": 0.06, "O2": 0.05, "O3": 0.01, "O4": 0.08, "O5": 0.09, "O6": 0.02, "O7": -0.09, "O8": 0.01, "O9": -0.04, "O10": -0.03, "O11": -0.02, "O12": -0.01, "O13": -0.02, "O14": -0.01, "O15": -0.09}, "reference_band_gap_eV": 0.29, "reference_energy_above_the_crystal_meV_per_atom": 4.4, "reference_structure": {"space_group": "P2_1/c", "cell": {"a": 6.916, "b": 9.889, "c": 10.581, "beta": 92.37}, "sites": [["Sr", "2a", 0, 0, 0], ["Sr", "4e", 0.1468, 0.1462, 0.3063], ["Sr", "4e", 0.3245, 0.0145, 0.6795], ["Sr", "4e", 0.492, 0.1863, 0.0338], ["Ir", "4e", 0.091, 0.6674, 0.919], ["Ir", "4e", 0.2744, 0.6736, 0.7256], ["O", "2c", 0, 0, 0.5], ["O", "4e", 0.0108, 0.1062, 0.7603], ["O", "4e", 0.1535, 0.2473, 0.0375], ["O", "4e", 0.1867, 0.6596, 0.3377], ["O", "4e", 0.2178, 0.7026, 0.085], ["O", "4e", 0.3464, 0.5213, 0.6176], ["O", "4e", 0.3473, 0.5666, 0.8864], ["O", "4e", 0.4554, 0.2409, 0.7832]]}}, "structure": {"cell": {"a": 6.927, "b": 9.835, "c": 10.62, "beta": 91.98}, "sites": [["Sr", "2a", 0.0011, 0, 0.2476], ["Sr", "2a", 0.147, 0.649, 0.05], ["Sr", "2a", 0.1469, 0.8576, 0.5569], ["Sr", "2a", 0.3329, 0.9951, 0.9373], ["Sr", "2a", 0.3403, 0.5148, 0.4443], ["Sr", "2a", 0.4908, 0.816, 0.2811], ["Sr", "2a", 0.4935, 0.695, 0.7826], ["Ir", "2a", 0.0867, 0.3374, 0.1697], ["Ir", "2a", 0.089, 0.1662, 0.674], ["Ir", "2a", 0.2664, 0.181, 0.477], ["Ir", "2a", 0.2749, 0.3311, 0.9777], ["O", "2a", 0.0118, 0.8927, 0.0116], ["O", "2a", 0.0145, 0.6059, 0.5043], ["O", "2a", 0.0447, 0.0039, 0.7771], ["O", "2a", 0.1513, 0.7441, 0.7849], ["O", "2a", 0.1567, 0.7482, 0.2802], ["O", "2a", 0.1758, 0.343, 0.5911], ["O", "2a", 0.1984, 0.3113, 0.3404], ["O", "2a", 0.1923, 0.1627, 0.0909], ["O", "2a", 0.2321, 0.2114, 0.8336], ["O", "2a", 0.3462, 0.0286, 0.3678], ["O", "2a", 0.3417, 0.4402, 0.1381], ["O", "2a", 0.3465, 0.072, 0.6335], ["O", "2a", 0.347, 0.4849, 0.8697], ["O", "2a", 0.4539, 0.7649, 0.029], ["O", "2a", 0.4657, 0.7546, 0.5337]], "relaxed_in": "r²SCAN", "starting_structure": "a guess, made by putting other elements into another crystal's structure, and relaxing or resizing it with learned potentials"}, "ground_state": {"method": "r²SCAN", "program": "dft", "energy_above_hull_meV_per_atom": 0, "magnetic_order": "none"}, "notes_on_the_results": {"notes": ["The shifts of the crystal's sites run from the reference to the crystal, and are measured from the mean of the O atoms. The largest shift in any direction is 0.42 Å, of O.", "The path has a gap at every point that was calculated.", "A far one, in space group P222_1, lies 333 meV per atom above the crystal. It gives no polarisation, since it has no gap, or one under 0.15 eV, in r²SCAN (whose gaps are usually too narrow).", "The remaining notes are on the crystal's structure and ground state.", "The ground state's band edges weren't searched for again with spin–orbit coupling, so its gap with that may be too wide.", "In r²SCAN, a gap as narrow as this crystal's is often half the real one, or less."]}, "run_times": {"this_property": ["r²SCAN relaxation, 3 runs (52 atoms): from 50 s (54 k-points, 2 steps) to 78 s (24 k-points, 16 steps) on 16 vCPUs, summing to 3.4 min.", "r²SCAN single point, 2 runs (52 atoms): 31 s (54 k-points) and 2.1 min (120 k-points) on 16 vCPUs (Intel Xeon).", "r²SCAN single point with band energies, 2 runs (52 atoms, 36 k-points): 39 s (bands at 21 k-points) and 3.0 min (bands at 74 k-points) on 16 vCPUs (Intel Xeon).", "r²SCAN single point with Berry-phase polarisation, 6 runs (52 atoms, 36 k-points): 19 to 69 s each on 16 vCPUs, summing to 4.2 min.", "The learned potential PET-OMat, screening of polarisation-switching paths (52 atoms, 3 paths): 67 s on 4 vCPUs (AMD EPYC).", "Together these used 3.7 vCPU-hours."]}}